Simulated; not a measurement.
{"formula": "C8H16CuN8Pt", "space_group": "P-1", "property": "band gap", "method": {"name": "HSE06, without phonons or spin–orbit coupling, but for the values that name the coupling", "program": "dft", "known_error": "In our tests on 44 magnetic insulators of 3d metals, HSE06 missed the measured gap, mostly an edge of absorption, by 0.7 eV on average, and was usually too wide."}, "notes": ["The least direct gap is taken within one spin.", "Excitations within a partly filled d shell can absorb light far below this gap.", "That is with the moments along c, and is only an estimate, since a magnet's band edges may be other states in the two methods.", "Coordinates of k are in the reciprocal axes of the conventional cell.", "The remaining notes are on the crystal's structure and ground state.", "r²SCAN+rVV10 can choose the wrong magnetic order, or give one to a crystal that really has none."], "caution": "The crystal's structure or ground state is in some doubt; see the notes after the results.", "values": {"band_gap_eV": 3.94, "gap_type": "between opposite spins", "valence_top_at": "zone-boundary point k = (0.5, −0.5, 0)", "conduction_bottom_at": "zone-boundary point k = (0, 0, 0.5)", "least_direct_gap_eV": 4.14, "least_direct_gap_at": "zone-boundary point k = (0, 0.5, 0)", "band_gap_with_spin_orbit_eV": 3.93, "sizes_of_the_largest_moments_within_atomic_spheres_μB": {"Cu": 0.7}}, "structure": {"cell": {"a": 6.407, "b": 6.986, "c": 8.009, "alpha": 106.79, "beta": 91.11, "gamma": 106.89}, "sites": [["Cu", "1a", 0, 0, 0], ["Pt", "1h", 0.5, 0.5, 0.5], ["C", "2i", 0.2219, 0.0623, 0.7051], ["C", "2i", 0.2942, 0.2728, 0.8469], ["C", "2i", 0.2699, 0.5836, 0.397], ["C", "2i", 0.3996, 0.2291, 0.3097], ["N", "2i", 0.1125, 0.2801, 0.9563], ["N", "2i", 0.1329, 0.6219, 0.3274], ["N", "2i", 0.1572, 0.8977, 0.7924], ["N", "2i", 0.3399, 0.0749, 0.1917], ["H", "2i", 0.0108, 0.7022, 0.1151], ["H", "2i", 0.0709, 0.7567, 0.705], ["H", "2i", 0.0774, 0.052, 0.6246], ["H", "2i", 0.1581, 0.4028, 0.0695], ["H", "2i", 0.2959, 0.8793, 0.8409], ["H", "2i", 0.3339, 0.4006, 0.7882], ["H", "2i", 0.3511, 0.0418, 0.6211], ["H", "2i", 0.4393, 0.2862, 0.9291]], "relaxed_in": "r²SCAN+rVV10", "starting_structure": "a measured one from the Crystallography Open Database"}, "ground_state": {"method": "r²SCAN+rVV10", "program": "dft", "energy_above_hull_meV_per_atom": 154, "band_gap_eV": 1.78, "band_gap_with_spin_orbit_eV": 1.77, "magnetic_order": "ferromagnetic", "kind_of_order_is_decided_in_this_method": false}, "notes_on_the_results": {"notes": ["The valence top is in the majority spin, and the conduction bottom in the other.", "The gap with spin–orbit coupling is HSE06's, less the 0.01 eV that the coupling takes from the gap in r²SCAN+rVV10 on this structure.", "The remaining notes are on the crystal's structure and ground state.", "Its volume ends 8% smaller than in the measured structure from which it began. The calculation leaves out thermal and zero-point expansion.", "The magnetic order is undecided, since the lowest states are too close to rank with confidence.", "The gap depends on the order: in r²SCAN+rVV10 and on the same k-points, another state, with opposed spins and no net moment, has a gap that is 0.06 eV wider."]}, "run_times": {"this_property": ["HSE06 single point with band energies (34 atoms, 24 k-points, bands at 6 k-points, spin-polarised): 51 s on 16 vCPUs (AMD EPYC)."]}}